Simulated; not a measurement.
{"formula": "Bi4V2O11", "space_group": "Cm", "property": "Seebeck coefficient against doping and temperature", "of": {"carriers": "electrons"}, "method": {"name": "Boltzmann equation at a constant relaxation time, on HSE06's bands with spin–orbit coupling, as our own script fitted them to its levels and r²SCAN's", "program": "The DFT code and BoltzTraP2 26.3.1", "known_error": "In our only tests with gaps over 1 eV in r²SCAN, on three oxides and TiCoSb, whose gaps reach 2.2 eV, it fell short of all 14 measured coefficients, typically by a third."}, "notes": ["BoltzTraP2 interpolated the bands from 238 k-points that symmetry leaves distinct, and misses further points near the edges by about 2 meV.", "Each mass is that of one parabolic band with as many electrons and the same conductivity or Seebeck coefficient.", "The values without an axis are for grains of all orientations side by side. In so low a symmetry the axes are the conductivity's principal ones, which are found anew at each doping and temperature.", "While one sign of carrier conducts, the coefficient depends on how the relaxation time changes with energy, and not on its length. The second set of values has scattering in proportion to the density of states, which in doped crystals missed measurements by more, nearly always falling short, and sometimes had the wrong sign.", "The highest power factor is sought among the dopings of 10¹⁷ to 10²¹ per cm³ that give the coefficient the carriers' own sign, and leave the Fermi level within 0.5 eV of the gap.", "Doping only moves the Fermi level in the static crystal's bands, which is crude at 10²¹ per cm³. Phonon drag and polarons are left out, and whether the crystal can be so doped or so heated isn't calculated.", "The remaining notes are on the crystal's structure and ground state.", "With spin–orbit coupling a gap in r²SCAN is usually too narrow, so it needn't be nearer the real one than the gap without."], "caution": "The crystal's structure or ground state is in some doubt; see the notes after the results.", "values": {"net_doping_per_cm3": [1e+18, 1e+19, 1e+20, 1e+21], "seebeck_coefficient_microvolt_per_K": {"300 K": [-561, -365, -185, -54], "600 K": [-667, -469, -275, -105], "900 K": [-722, -524, -327, -144]}, "seebeck_coefficient_with_scattering_by_density_of_states_microvolt_per_K": {"300 K": [-482, -286, -107, 4], "600 K": [-586, -388, -195, -42], "900 K": [-650, -451, -256, -83]}, "seebeck_coefficient_by_axis_microvolt_per_K": {"best conducting": {"300 K": [-557, -360, -180, -53], "600 K": [-659, -462, -268, -123], "900 K": [-736, -538, -342, -162]}, "second": {"300 K": [-561, -364, -184, -57], "600 K": [-674, -476, -284, -94], "900 K": [-710, -512, -315, -128]}, "third": {"300 K": [-566, -370, -190, -53], "600 K": [-666, -468, -274, -98], "900 K": [-718, -520, -323, -138]}}, "conductivity_over_relaxation_time_1e18_per_ohm_m_s": {"300 K": [0.017, 0.17, 1.6, 9.7], "600 K": [0.012, 0.12, 1.1, 7.7], "900 K": [0.0083, 0.083, 0.81, 6.3]}, "conductivity_over_relaxation_time_by_axis_1e18_per_ohm_m_s": {"best conducting": {"300 K": [0.019, 0.19, 1.7, 10], "600 K": [0.012, 0.12, 1.2, 8.2], "900 K": [0.0089, 0.088, 0.86, 7.2]}, "second": {"300 K": [0.017, 0.17, 1.6, 9.6], "600 K": [0.012, 0.12, 1.1, 7.8], "900 K": [0.0084, 0.084, 0.81, 6.1]}, "third": {"300 K": [0.015, 0.15, 1.5, 9.2], "600 K": [0.011, 0.11, 1.0, 7.2], "900 K": [0.0077, 0.076, 0.74, 5.7]}}, "fermi_level_above_the_conduction_band_bottom_eV": {"300 K": [-0.1, -0.04, 0.03, 0.15], "600 K": [-0.28, -0.16, -0.03, 0.12], "900 K": [-0.48, -0.3, -0.12, 0.09]}, "conductivity_mass_in_electron_masses": {"300 K": [1.6, 1.7, 1.8, 2.9], "600 K": [2.4, 2.4, 2.6, 3.7], "900 K": [3.4, 3.4, 3.5, 4.4]}, "seebeck_mass_in_electron_masses": {"300 K": [1.7, 1.7, 1.8, 1.8], "600 K": [1.9, 1.9, 1.9, 1.9], "900 K": [2.0, 2.0, 2.0, 1.9]}, "highest_power_factor_over_relaxation_time_1e10_W_per_m_K2_s": {"300 K": 5.9, "600 K": 11, "900 K": 14}, "doping_at_that_power_factor_per_cm3": {"300 K": 2e+20, "600 K": 4e+20, "900 K": 6e+20}, "seebeck_coefficient_at_that_power_factor_microvolt_per_K": {"300 K": -136, "600 K": -174, "900 K": -181}, "gap_of_these_bands_eV": 3.35}, "structure": {"cell": {"a": 6.054, "b": 14.491, "c": 5.967, "beta": 101.22}, "sites": [["Bi", "4b", 0, 0.1653, 0], ["Bi", "4b", -0.0071, 0.3308, 0.5028], ["V", "2a", 0.4486, 0, 1.0067], ["V", "2a", 0.9811, 0, 0.5337], ["O", "2a", 0.0846, 0, 0.2999], ["O", "2a", 0.2053, 0, 0.7801], ["O", "2a", 0.6775, 0, 0.899], ["O", "4b", 0.2113, 0.2482, 0.8309], ["O", "4b", 0.1438, 0.234, 0.3171], ["O", "4b", 0.3372, 0.3993, 0.5449], ["O", "4b", 0.4376, 0.0995, 0.1566]], "relaxed_in": "r²SCAN", "starting_structure": "a calculated one from the Materials Project"}, "ground_state": {"method": "r²SCAN", "program": "dft", "energy_above_hull_meV_per_atom": 39, "magnetic_order": "none"}, "notes_on_the_results": {"notes": ["The bands are r²SCAN's, corrected by a fit to HSE06's own levels at 39 k-points. Near the edges the fit misses a point that is left out of it by about 8 meV, on average.", "The bands have a gap of 3.35 eV, against a gap of 2.58 eV in r²SCAN with spin–orbit coupling.", "Within 0.3 eV of their bottom, the conduction bands have minima at a point near k = (0.26, 0.99, 0.28) (2 valleys, in one spin–orbit branch), at a point near k = (0, 0.19, 0) (2 valleys, in one spin–orbit branch, 0.06 eV higher), at a point near k = (0, 0.47, 0) (2 valleys, in one spin–orbit branch, 0.18 eV higher), at the zone-boundary point k = (0, 0, 0.5) (one valley, in one spin–orbit branch, 0.21 eV higher) and further off at other points. Here k is in the reciprocal axes of the conventional cell. Valleys with a barrier of under 15 meV between them count as one. Where the coupling parts the spins, a valley that is named for a point may lie beside it.", "The remaining notes are on the crystal's structure and ground state.", "The crystal's relaxation moved far from the starting structure.", "Such an estimate is often off by about 10 meV per atom. The estimate rests on a structure that a learned potential relaxed, and DFT didn't.", "Another structure of this formula, one from the Materials Project in space group P2_1/c, lies 34 meV per atom below the crystal.", "Without spin–orbit coupling, a wide gap in r²SCAN of an oxide of Bi is typically within about 10% of the measured edge of absorption."]}, "run_times": {"this_property": ["r²SCAN+SOC single point with band energies, 7 runs (17 atoms, 36 k-points): from 19 s (bands at 5 k-points) to 65 s (bands at 89 k-points) on 16 vCPUs (AMD EPYC), summing to 4.0 min.", "Gaussian-process model of a hybrid's correction to the bands, 3 runs: 2 to 3 s each on 4 vCPUs (Intel Xeon), summing to 7 s.", "HSE06+SOC single point with band energies, 3 runs (17 atoms, 20 k-points, light settings): from 3.2 min (bands at 12 k-points) to 3.6 min (bands at 9 k-points) on 16 vCPUs (AMD EPYC), summing to 10 min.", "BoltzTraP2, band interpolation and Boltzmann transport (17 atoms, 26 bands, 238 irreducible k-points): 9 s on 4 vCPUs (Intel Xeon).", "BoltzTraP2, band interpolation and search for valleys (17 atoms, 26 bands, 238 irreducible k-points): 3 s on 4 vCPUs (Intel Xeon).", "Together these used 3.8 vCPU-hours."]}}